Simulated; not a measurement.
{"formula": "CsCeCdS3", "space_group": "Cmcm", "property": "band gap", "method": {"name": "HSE06, without phonons or spin–orbit coupling", "program": "dft", "known_error": "We have no test on such magnets, and in our tests on 44 magnetic insulators of 3d metals HSE06 missed the measured gap by 0.7 eV on average."}, "notes": ["Whether the gap is direct is judged in the zone of the magnetic cell, which is twice as large as the crystal's primitive cell and folds its bands.", "The remaining notes are on the crystal's structure and ground state.", "r²SCAN leaves the 4f electron of trivalent Ce at the Fermi level, which can make an insulator a metal. A partly filled 4f shell has several states in r²SCAN, and a calculation can end in one that is up to 0.1 eV per atom above the lowest.", "r²SCAN+rVV10 can choose the wrong magnetic order, or give one to a crystal that really has none."], "values": {"band_gap_eV": 3.46, "gap_type": "direct", "least_direct_gap_eV": 3.46}, "structure": {"cell": {"a": 4.269, "b": 15.203, "c": 11.074}, "sites": [["Cs", "4c", 0, 0.2603, 0.25], ["Ce", "4a", 0, 0, 0], ["Cd", "4c", 0, 0.5414, 0.25], ["S", "4c", 0, 0.9439, 0.25], ["S", "8f", 0, 0.3795, 0.5533]], "relaxed_in": "r²SCAN+rVV10", "starting_structure": "a calculated one from the Open Quantum Materials Database"}, "ground_state": {"method": "r²SCAN+rVV10", "program": "dft", "energy_above_hull_meV_per_atom": 0, "band_gap_eV": 1.08, "magnetic_order": "antiferromagnetic"}, "run_times": {"this_property": ["HSE06 single point with band energies (24 atoms, 12 k-points, bands at 7 k-points, spin-polarised): 15 min on 32 vCPUs (Intel Xeon)."]}}